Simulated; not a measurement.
{"formula": "Fr2GeB4O9", "space_group": "C2", "property": "spin–orbit splittings at the band edges", "method": {"name": "r²SCAN with spin–orbit coupling", "program": "dft", "known_error": "In our tests on 11 semiconductors with no atom heavier than tellurium, r²SCAN's split-off energies were typically 5% under the measured ones (in Carrier and Wei, arXiv:cond-mat/0403409), while its gaps are usually too narrow, and its spin splittings have had only one test against measurement (Sakano et al., arXiv:1205.3005)."}, "notes": ["The bands, and so the gap, were made self-consistent with spin–orbit coupling, with no atom moved.", "Coordinates of k are in the reciprocal axes of the conventional cell.", "The remaining notes are on the crystal's structure and ground state.", "Nearly all the compounds of Fr from which the hull is built are copies of like elements' compounds, so a missing competing phase is likelier than usual.", "The gap in r²SCAN is typically 20 to 30% too narrow, by our tests."], "structure": {"cell": {"a": 9.575, "b": 10.052, "c": 6.835, "beta": 133.55}, "sites": [["Fr", "2a", 0, 0, 0], ["Fr", "2b", 0, 0.2716, 0.5], ["Ge", "2a", 0, 0.5145, 0], ["B", "4c", 0.0587, 0.6744, 0.393], ["B", "4c", 0.218, 0.8131, 0.7973], ["O", "2b", 0, 0.5931, 0.5], ["O", "4c", 0.1064, 0.7583, 0.8333], ["O", "4c", 0.1372, 0.5993, 0.3042], ["O", "4c", 0.1642, 0.4157, 0.0257], ["O", "4c", 0.2165, 0.7702, 0.6074]], "relaxed_in": "r²SCAN", "starting_structure": "a guess, made by putting other elements into another crystal's structure, with its cell estimated from like compounds, by learned potentials and a fit to DFT's volumes"}, "values": {"r²SCAN_gap_without_the_coupling_eV": 4.73, "r²SCAN_gap_with_the_coupling_eV": 4.72, "valence_top_at": "near k = (0.71, 0, −0.67)", "conduction_bottom_at": "Γ", "valence_spin_splitting_meV": 33, "conduction_spin_splitting_meV": 0, "conduction_spin_splitting_coefficient_α_eV_Å": "under 0.05"}, "ground_state": {"method": "r²SCAN", "program": "dft", "energy_above_hull_meV_per_atom": 0, "magnetic_order": "none"}, "notes_on_the_results": {"notes": ["Without the coupling, neither edge is a threefold level that lies clear of the other bands, so no split-off energy is given.", "Spins at the valence edge: the band's two branches lie 33 meV apart, with their spins roughly along [0 0 1]. The edge is a valley away from the k-points at which time reversal makes them meet, so it has no linear coefficient. Of such points the band comes nearest to the edge at the zone-boundary point k = (0.5, 0.5, −0.5), 14 meV lower, near which its branches part by 2αk, with α of 0.08 eV Å roughly along [1 3 2], under 0.05 roughly along [1 1 −3], and next to nothing at right angles to both.", "Spins at the conduction edge: the band's two branches lie within 1 meV of each other. Near Γ they have no splitting that is linear in k, or one with a coefficient under 0.05 eV Å. The fit gives about 0.028, which is too small to be resolved here."]}, "run_times": {"this_property": ["r²SCAN+SOC single point with band energies (16 atoms, 48 k-points, with a search for the band edges over many further k-points): 8.7 min on 16 vCPUs (Intel Xeon)."]}}